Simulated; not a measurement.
{"formula": "Sr5Cu2O8", "space_group": "I4/mmm", "property": "infrared spectrum", "method": {"name": "r²SCAN, from the harmonic vibrations at Γ and the Born charges", "program": "dft", "known_error": "In our tests of r²SCAN on 200 measured infrared and Raman lines of 41 crystals, half of the frequencies were within 1.6% and nine in ten within 7%, soft ones worst, but no intensity was compared with a measurement."}, "notes": ["Only a few kinds of bond are examined in naming a mode's motion, so it may also stretch others.", "The lines are at their harmonic, transverse frequencies. Stability away from Γ wasn't calculated. Intensities are areas, averaged over directions and for a mole of the formula as it's written. A relative one has the largest as 100, and is null where symmetry forbids the line. Brackets give the direction of the field that is absorbed. Only the main shares of the kinetic energy are given.", "The remaining notes are on the crystal's structure and ground state.", "In our tests on oxides and fluorides of Cu or Ag that is beyond divalent, the gap in r²SCAN was typically 45 to 65% narrower than HSE06's, which may itself be too wide."], "structure": {"cell": {"a": 8.067, "c": 6.519}, "sites": [["Sr", "2a", 0, 0, 0], ["Sr", "8h", 0.2761, 0.2761, 0], ["Cu", "4d", 0, 0.5, 0.25], ["O", "16n", 0, 0.2689, 0.2344]], "relaxed_in": "r²SCAN", "starting_structure": "a calculated one, made by putting other elements into a structure from the Materials Project or the Crystallography Open Database and relaxing it with the learned potential PET-OMat"}, "values": {"infrared_active_lines": 10, "strongest_line_cm-1": 536, "its_intensity_km_per_mol": 2631, "total_intensity_km_per_mol": 7210, "highest_polar_longitudinal_frequency_cm-1": 605, "lines": [{"frequency_cm-1": 86, "symmetry": "A2u (∥ c)", "relative_intensity": 1, "raman_active": false, "kinetic_energy": "Sr 97%"}, {"frequency_cm-1": 93, "symmetry": "B1u", "relative_intensity": null, "raman_active": false, "kinetic_energy": "Sr 97%"}, {"frequency_cm-1": 100, "symmetry": "A2g", "relative_intensity": null, "raman_active": false, "kinetic_energy": "Sr 95%"}, {"frequency_cm-1": 104, "symmetry": "Eu (⊥ c)", "relative_intensity": 8, "raman_active": false, "kinetic_energy": "Sr 88%"}, {"frequency_cm-1": 119, "symmetry": "B1g", "relative_intensity": null, "raman_active": true, "kinetic_energy": "Sr 61%, Cu 34%"}, {"frequency_cm-1": 127, "symmetry": "B2g", "relative_intensity": null, "raman_active": true, "kinetic_energy": "Sr 100%"}, {"frequency_cm-1": 164, "symmetry": "Eg", "relative_intensity": null, "raman_active": true, "kinetic_energy": "Sr 39%, Cu 35%, O 25%"}, {"frequency_cm-1": 166, "symmetry": "A1g", "relative_intensity": null, "raman_active": true, "kinetic_energy": "Sr 99%"}, {"frequency_cm-1": 167, "symmetry": "A2u (∥ c)", "relative_intensity": 22, "raman_active": false, "kinetic_energy": "Cu 51%, Sr 37%", "motion": "shifts CuO₄ groups"}, {"frequency_cm-1": 186, "symmetry": "Eu (⊥ c)", "relative_intensity": 2, "raman_active": false, "kinetic_energy": "Sr 85%"}, {"frequency_cm-1": 192, "symmetry": "B1g", "relative_intensity": null, "raman_active": true, "kinetic_energy": "Cu 53%, Sr 39%"}, {"frequency_cm-1": 201, "symmetry": "Eg", "relative_intensity": null, "raman_active": true, "kinetic_energy": "Sr 39%, O 36%, Cu 25%"}, {"frequency_cm-1": 202, "symmetry": "Eu (⊥ c)", "relative_intensity": 70, "raman_active": false, "kinetic_energy": "Sr 60%, O 21%, Cu 18%"}, {"frequency_cm-1": 237, "symmetry": "B2u", "relative_intensity": null, "raman_active": false, "kinetic_energy": "O 100%", "motion": "bends CuO₄ groups"}, {"frequency_cm-1": 246, "symmetry": "Eg", "relative_intensity": null, "raman_active": true, "kinetic_energy": "O 78%, Sr 21%", "motion": "turns CuO₄ groups"}, {"frequency_cm-1": 265, "symmetry": "A2g", "relative_intensity": null, "raman_active": false, "kinetic_energy": "O 95%", "motion": "turns CuO₄ groups"}, {"frequency_cm-1": 305, "symmetry": "B1u", "relative_intensity": null, "raman_active": false, "kinetic_energy": "O 97%", "motion": "turns CuO₄ groups"}, {"frequency_cm-1": 324, "symmetry": "A2u (∥ c)", "relative_intensity": 50, "raman_active": false, "kinetic_energy": "O 68%, Cu 29%", "motion": "bends CuO₄ groups"}, {"frequency_cm-1": 354, "symmetry": "A1g", "relative_intensity": null, "raman_active": true, "kinetic_energy": "O 99%", "motion": "bends CuO₄ groups"}, {"frequency_cm-1": 373, "symmetry": "Eu (⊥ c)", "relative_intensity": 0, "raman_active": false, "kinetic_energy": "O 99%", "motion": "turns CuO₄ groups"}, {"frequency_cm-1": 386, "symmetry": "B1g", "relative_intensity": null, "raman_active": true, "kinetic_energy": "O 87%", "motion": "bends CuO₄ groups"}, {"frequency_cm-1": 388, "symmetry": "Eg", "relative_intensity": null, "raman_active": true, "kinetic_energy": "O 94%", "motion": "bends CuO₄ groups"}, {"frequency_cm-1": 403, "symmetry": "Eu (⊥ c)", "relative_intensity": 21, "raman_active": false, "kinetic_energy": "O 87%", "motion": "bends CuO₄ groups"}, {"frequency_cm-1": 422, "symmetry": "A1u", "relative_intensity": null, "raman_active": false, "kinetic_energy": "O 100%", "motion": "bends CuO₄ groups"}, {"frequency_cm-1": 426, "symmetry": "B1g", "relative_intensity": null, "raman_active": true, "kinetic_energy": "O 100%", "motion": "stretches Cu–O antisymmetrically"}, {"frequency_cm-1": 472, "symmetry": "A2u (∥ c)", "relative_intensity": 0, "raman_active": false, "kinetic_energy": "O 100%", "motion": "stretches Cu–O antisymmetrically"}, {"frequency_cm-1": 503, "symmetry": "B2g", "relative_intensity": null, "raman_active": true, "kinetic_energy": "O 100%", "motion": "bends CuO₄ groups"}, {"frequency_cm-1": 517, "symmetry": "B2u", "relative_intensity": null, "raman_active": false, "kinetic_energy": "O 100%", "motion": "stretches Cu–O symmetrically"}, {"frequency_cm-1": 520, "symmetry": "Eg", "relative_intensity": null, "raman_active": true, "kinetic_energy": "O 66%, Cu 34%", "motion": "stretches Cu–O antisymmetrically"}, {"frequency_cm-1": 536, "symmetry": "Eu (⊥ c)", "relative_intensity": 100, "raman_active": false, "kinetic_energy": "O 67%, Cu 33%", "motion": "stretches Cu–O antisymmetrically"}, {"frequency_cm-1": 576, "symmetry": "A1g", "relative_intensity": null, "raman_active": true, "kinetic_energy": "O 100%", "motion": "stretches Cu–O symmetrically"}]}, "ground_state": {"method": "r²SCAN", "program": "dft", "energy_above_hull_meV_per_atom": 36, "magnetic_order": "none"}, "notes_on_the_results": {"notes": ["By symmetry, the optical modes are 3A1g + 4B1g + 2B2g + 5Eg, seen in Raman spectra alone; 4A2u + 6Eu, seen in infrared spectra alone; and A1u + 2A2g + 2B1u + 2B2u, seen in neither.", "The Born charges, as means over directions and each element's atoms, are 2.62 for Sr, 1.19 for Cu and −1.93 for O. A line's dipole needn't follow from the mean Born charges, since their principal values run from 1.35 to 3.53 for Sr, from 0.31 to 1.63 for Cu and from −2.58 to −1.48 for O."]}, "run_times": {"this_property": ["r²SCAN DFPT Γ-point phonons, permittivity and Born charges with their ground state (15 atoms, 96 k-points, further k-points of its own for the field's response): 70 s on 16 vCPUs (AMD EPYC)."]}}